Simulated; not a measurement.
{"series": "F, at the dangling bond that H124 leaves in a stack of SiO₂ on Si(110), and in stacks of the same bonding, by the channel's share of Ge", "what_changes": "the channel's share of Ge", "about": "These values are gathered from the members' own records, and the series may have further members that aren't given here. A pair of members is compared in the methods that have both. The methods disagree on it if two put it in opposite orders, each by more than any stated margin, and it's otherwise too close to tell if one is within that margin. Signs are counted likewise. A percentage is null where the mean size is within the margin. Agreement between methods doesn't show that they're right.", "quantities": [{"quantity": "the binding energy against the free atoms or radicals, in eV, with the Fermi level at mid-gap in the material that each member names", "methods_and_checks": [{"for": ["0%: a dangling bond on Si, backed by three Si (a centre of the Pb family), with Si"], "about": "Plane-wave PAW DFT, with waves that fade out about a cutoff of 510 eV and end at 561, the one k-point (¼, ¼, ¼) and 0.01 eV of Gaussian smearing. The meta-GGA r²SCAN and the screened hybrid HSE06 each relaxed all the atoms, at a fixed lattice. The learned potential PET-MAD proposed the forms. Each defect is in its lowest held charge, and a group such as OH is whole unless a note says otherwise. A layer's band edges are calculated apart, in the same functional on a k-mesh, and lined up by the potential at its inner atoms. They are the bulk material's, and lack a thin layer's confinement, though a monolayer's are those of the lone sheet. A crystal's have r²SCAN's shift from spin–orbit coupling, which nothing else has, and a glass's lie in the tails of its bands. Against 10 measured activation energies of H₂'s reaction with dangling bonds and of the H's loss, with zero-point terms, HSE06 was 0.35 eV off on average (16% of their size). That missed our marks, but beat predicting no change between like cases. The others' mean misses were: HISS 0.36 eV (17%), r²SCAN 0.39 eV (18%). At the Si and Ge of a channel, its barriers counted from H₂ in the gas were on average 0.33 eV too low (21%), and its energies to free an H atom 0.48 eV too high (18%). Some of the measured barriers count from H₂ dissolved in the oxide, which could move that first error by 0.1 eV (6%) either way. Those are all in Si, SiGe, SiC or SiO₂, and no other material's, passivant's or step's energy was checked. r²SCAN's anharmonic X–H stretches were on average 2.6% from 12 measured ones, some of them on free surfaces. That failed our check, as it did no better between like cases than predicting no change. Against 10 measured levels of dangling bonds at Si and SiC under SiO₂, HSE06 was 0.58 eV off on average (28% of the gap). That failed our check, as it did no better between like cases than predicting no change. On Si its +1/0 levels were on average 0.31 eV too low (28%), and its 0/−1 levels 0.13 eV too high (12%). On SiC those of a C adatom over a second-layer C, which may not be the measured centre, were 2.01 eV too high (62%). Against 46 measured levels of main-group defects in bulk crystals, placed in the middle of such stacks' channels, HSE06 gave a value for 43, and was 0.13 eV off on average (7% of the gap). That missed our marks, but beat predicting no change between like cases. Against 24 measured levels of transition metals placed likewise, HSE06 was 0.18 eV off on average (13% of the gap). That passed our check. Against 9 measured levels in insulators, which are less surely assigned, HSE06 gave a value for 7, and was 0.54 eV off on average (8% of the insulator's calculated gap), mostly too low. That missed our marks, but beat predicting no change between like cases. Against 36 measured valence offsets at insulators, HSE06 was 0.73 eV off on average (36% of their size), mostly too low. That missed our marks, but beat predicting no change between like cases. HSE06's isotropic hyperfine couplings were a median of 22% from 9 measured ones. That missed our marks, but beat predicting no change between like cases. For SiO₂ on Si(110), the HSE06 barrier for holes from Si into amorphous SiO₂, as a mean over its interfaces, is 0.91 eV (20%) under the median of 4 laboratories' measurements. For SiO₂ on Si(110), the HSE06 barrier for electrons from the valence edge of Si into amorphous SiO₂, as a mean over its interfaces, is 0.33 eV (8%) under the median of 2 laboratories' measurements."}, {"for": ["25%: a dangling bond on Si, backed by three Si (a centre of the Pb family), with Si₀.₇₅Ge₀.₂₅"], "about": "Plane-wave PAW DFT, with waves that fade out about a cutoff of 510 eV and end at 561, the one k-point (¼, ¼, ¼) and 0.01 eV of Gaussian smearing. The meta-GGA r²SCAN and the screened hybrid HSE06 each relaxed all the atoms, at a fixed lattice. The learned potential PET-MAD proposed the forms. Each defect is in its lowest held charge, and a group such as OH is whole unless a note says otherwise. A layer's band edges are calculated apart, in the same functional on a k-mesh, and lined up by the potential at its inner atoms. They are the bulk material's, and lack a thin layer's confinement, though a monolayer's are those of the lone sheet. A crystal's have r²SCAN's shift from spin–orbit coupling, which nothing else has, and a glass's lie in the tails of its bands. Against 10 measured activation energies of H₂'s reaction with dangling bonds and of the H's loss, with zero-point terms, HSE06 was 0.35 eV off on average (16% of their size). That missed our marks, but beat predicting no change between like cases. The others' mean misses were: HISS 0.36 eV (17%), r²SCAN 0.39 eV (18%). At the Si and Ge of a channel, its barriers counted from H₂ in the gas were on average 0.33 eV too low (21%), and its energies to free an H atom 0.48 eV too high (18%). Some of the measured barriers count from H₂ dissolved in the oxide, which could move that first error by 0.1 eV (6%) either way. Those are all in Si, SiGe, SiC or SiO₂, and no other material's, passivant's or step's energy was checked. r²SCAN's anharmonic X–H stretches were on average 2.6% from 12 measured ones, some of them on free surfaces. That failed our check, as it did no better between like cases than predicting no change. Against 10 measured levels of dangling bonds at Si and SiC under SiO₂, HSE06 was 0.58 eV off on average (28% of the gap). That failed our check, as it did no better between like cases than predicting no change. On Si its +1/0 levels were on average 0.31 eV too low (28%), and its 0/−1 levels 0.13 eV too high (12%). On SiC those of a C adatom over a second-layer C, which may not be the measured centre, were 2.01 eV too high (62%). Against 46 measured levels of main-group defects in bulk crystals, placed in the middle of such stacks' channels, HSE06 gave a value for 43, and was 0.13 eV off on average (7% of the gap). That missed our marks, but beat predicting no change between like cases. Against 24 measured levels of transition metals placed likewise, HSE06 was 0.18 eV off on average (13% of the gap). That passed our check. Against 9 measured levels in insulators, which are less surely assigned, HSE06 gave a value for 7, and was 0.54 eV off on average (8% of the insulator's calculated gap), mostly too low. That missed our marks, but beat predicting no change between like cases. Against 36 measured valence offsets at insulators, HSE06 was 0.73 eV off on average (36% of their size), mostly too low. That missed our marks, but beat predicting no change between like cases. HSE06's isotropic hyperfine couplings were a median of 22% from 9 measured ones. That missed our marks, but beat predicting no change between like cases."}], "members": [{"member": "0%: a dangling bond on Si, backed by three Si (a centre of the Pb family), with Si", "note": "The stack was built round an H atom at this site, so a larger passivant may have less room than one that was there as the insulator grew.", "HSE06": 5.35, "HISS": 5.46, "r²SCAN": 5.52}, {"member": "25%: a dangling bond on Si, backed by three Si (a centre of the Pb family), with Si₀.₇₅Ge₀.₂₅", "note": "The stack was built round an H atom at this site, so a larger passivant may have less room than one that was there as the insulator grew.", "HSE06": 5.34, "HISS": 5.46, "r²SCAN": 5.51}], "agreement": {"margin": 0.05, "all methods": {"on_each_member's_sign": {"agree": 2, "disagree": 0}, "on_each_pair's_order": {"agree": 0, "disagree": 0, "too_close_to_tell": 1}}, "HISS against HSE06": {"on_each_member's_sign": {"agree": 2, "disagree": 0}, "on_each_pair's_order": {"agree": 0, "disagree": 0, "too_close_to_tell": 1}, "mean_difference": 0.115, "mean_absolute_difference_as_percent_of_the_mean_size": 2.2, "mean_absolute_difference_in_changes_between_members_as_percent_of_their_mean_size": null}, "r²SCAN against HSE06": {"on_each_member's_sign": {"agree": 2, "disagree": 0}, "on_each_pair's_order": {"agree": 0, "disagree": 0, "too_close_to_tell": 1}, "mean_difference": 0.17, "mean_absolute_difference_as_percent_of_the_mean_size": 3.2, "mean_absolute_difference_in_changes_between_members_as_percent_of_their_mean_size": null}}}, {"quantity": "the energy that passivation takes up, in eV, with atoms exchanged with their elements and the Fermi level at mid-gap in the material that each member names", "methods_and_checks": [{"for": ["0%: a dangling bond on Si, backed by three Si (a centre of the Pb family), with Si"], "about": "Plane-wave PAW DFT, with waves that fade out about a cutoff of 510 eV and end at 561, the one k-point (¼, ¼, ¼) and 0.01 eV of Gaussian smearing. The meta-GGA r²SCAN and the screened hybrid HSE06 each relaxed all the atoms, at a fixed lattice. The learned potential PET-MAD proposed the forms. Each defect is in its lowest held charge, and a group such as OH is whole unless a note says otherwise. A layer's band edges are calculated apart, in the same functional on a k-mesh, and lined up by the potential at its inner atoms. They are the bulk material's, and lack a thin layer's confinement, though a monolayer's are those of the lone sheet. A crystal's have r²SCAN's shift from spin–orbit coupling, which nothing else has, and a glass's lie in the tails of its bands. Against 10 measured activation energies of H₂'s reaction with dangling bonds and of the H's loss, with zero-point terms, HSE06 was 0.35 eV off on average (16% of their size). That missed our marks, but beat predicting no change between like cases. The others' mean misses were: HISS 0.36 eV (17%), r²SCAN 0.39 eV (18%). At the Si and Ge of a channel, its barriers counted from H₂ in the gas were on average 0.33 eV too low (21%), and its energies to free an H atom 0.48 eV too high (18%). Some of the measured barriers count from H₂ dissolved in the oxide, which could move that first error by 0.1 eV (6%) either way. Those are all in Si, SiGe, SiC or SiO₂, and no other material's, passivant's or step's energy was checked. r²SCAN's anharmonic X–H stretches were on average 2.6% from 12 measured ones, some of them on free surfaces. That failed our check, as it did no better between like cases than predicting no change. Against 10 measured levels of dangling bonds at Si and SiC under SiO₂, HSE06 was 0.58 eV off on average (28% of the gap). That failed our check, as it did no better between like cases than predicting no change. On Si its +1/0 levels were on average 0.31 eV too low (28%), and its 0/−1 levels 0.13 eV too high (12%). On SiC those of a C adatom over a second-layer C, which may not be the measured centre, were 2.01 eV too high (62%). Against 46 measured levels of main-group defects in bulk crystals, placed in the middle of such stacks' channels, HSE06 gave a value for 43, and was 0.13 eV off on average (7% of the gap). That missed our marks, but beat predicting no change between like cases. Against 24 measured levels of transition metals placed likewise, HSE06 was 0.18 eV off on average (13% of the gap). That passed our check. Against 9 measured levels in insulators, which are less surely assigned, HSE06 gave a value for 7, and was 0.54 eV off on average (8% of the insulator's calculated gap), mostly too low. That missed our marks, but beat predicting no change between like cases. Against 36 measured valence offsets at insulators, HSE06 was 0.73 eV off on average (36% of their size), mostly too low. That missed our marks, but beat predicting no change between like cases. HSE06's isotropic hyperfine couplings were a median of 22% from 9 measured ones. That missed our marks, but beat predicting no change between like cases. For SiO₂ on Si(110), the HSE06 barrier for holes from Si into amorphous SiO₂, as a mean over its interfaces, is 0.91 eV (20%) under the median of 4 laboratories' measurements. For SiO₂ on Si(110), the HSE06 barrier for electrons from the valence edge of Si into amorphous SiO₂, as a mean over its interfaces, is 0.33 eV (8%) under the median of 2 laboratories' measurements."}, {"for": ["25%: a dangling bond on Si, backed by three Si (a centre of the Pb family), with Si₀.₇₅Ge₀.₂₅"], "about": "Plane-wave PAW DFT, with waves that fade out about a cutoff of 510 eV and end at 561, the one k-point (¼, ¼, ¼) and 0.01 eV of Gaussian smearing. The meta-GGA r²SCAN and the screened hybrid HSE06 each relaxed all the atoms, at a fixed lattice. The learned potential PET-MAD proposed the forms. Each defect is in its lowest held charge, and a group such as OH is whole unless a note says otherwise. A layer's band edges are calculated apart, in the same functional on a k-mesh, and lined up by the potential at its inner atoms. They are the bulk material's, and lack a thin layer's confinement, though a monolayer's are those of the lone sheet. A crystal's have r²SCAN's shift from spin–orbit coupling, which nothing else has, and a glass's lie in the tails of its bands. Against 10 measured activation energies of H₂'s reaction with dangling bonds and of the H's loss, with zero-point terms, HSE06 was 0.35 eV off on average (16% of their size). That missed our marks, but beat predicting no change between like cases. The others' mean misses were: HISS 0.36 eV (17%), r²SCAN 0.39 eV (18%). At the Si and Ge of a channel, its barriers counted from H₂ in the gas were on average 0.33 eV too low (21%), and its energies to free an H atom 0.48 eV too high (18%). Some of the measured barriers count from H₂ dissolved in the oxide, which could move that first error by 0.1 eV (6%) either way. Those are all in Si, SiGe, SiC or SiO₂, and no other material's, passivant's or step's energy was checked. r²SCAN's anharmonic X–H stretches were on average 2.6% from 12 measured ones, some of them on free surfaces. That failed our check, as it did no better between like cases than predicting no change. Against 10 measured levels of dangling bonds at Si and SiC under SiO₂, HSE06 was 0.58 eV off on average (28% of the gap). That failed our check, as it did no better between like cases than predicting no change. On Si its +1/0 levels were on average 0.31 eV too low (28%), and its 0/−1 levels 0.13 eV too high (12%). On SiC those of a C adatom over a second-layer C, which may not be the measured centre, were 2.01 eV too high (62%). Against 46 measured levels of main-group defects in bulk crystals, placed in the middle of such stacks' channels, HSE06 gave a value for 43, and was 0.13 eV off on average (7% of the gap). That missed our marks, but beat predicting no change between like cases. Against 24 measured levels of transition metals placed likewise, HSE06 was 0.18 eV off on average (13% of the gap). That passed our check. Against 9 measured levels in insulators, which are less surely assigned, HSE06 gave a value for 7, and was 0.54 eV off on average (8% of the insulator's calculated gap), mostly too low. That missed our marks, but beat predicting no change between like cases. Against 36 measured valence offsets at insulators, HSE06 was 0.73 eV off on average (36% of their size), mostly too low. That missed our marks, but beat predicting no change between like cases. HSE06's isotropic hyperfine couplings were a median of 22% from 9 measured ones. That missed our marks, but beat predicting no change between like cases."}], "members": [{"member": "0%: a dangling bond on Si, backed by three Si (a centre of the Pb family), with Si", "note": "The stack was built round an H atom at this site, so a larger passivant may have less room than one that was there as the insulator grew.", "HSE06": -4.57, "HISS": -4.82, "r²SCAN": -4.66}, {"member": "25%: a dangling bond on Si, backed by three Si (a centre of the Pb family), with Si₀.₇₅Ge₀.₂₅", "note": "The stack was built round an H atom at this site, so a larger passivant may have less room than one that was there as the insulator grew.", "HSE06": -4.57, "HISS": -4.82, "r²SCAN": -4.66}], "agreement": {"margin": 0.05, "all methods": {"on_each_member's_sign": {"agree": 2, "disagree": 0}, "on_each_pair's_order": {"agree": 0, "disagree": 0, "too_close_to_tell": 1}}, "HISS against HSE06": {"on_each_member's_sign": {"agree": 2, "disagree": 0}, "on_each_pair's_order": {"agree": 0, "disagree": 0, "too_close_to_tell": 1}, "mean_difference": -0.25, "mean_absolute_difference_as_percent_of_the_mean_size": 5.5, "mean_absolute_difference_in_changes_between_members_as_percent_of_their_mean_size": null}, "r²SCAN against HSE06": {"on_each_member's_sign": {"agree": 2, "disagree": 0}, "on_each_pair's_order": {"agree": 0, "disagree": 0, "too_close_to_tell": 1}, "mean_difference": -0.09, "mean_absolute_difference_as_percent_of_the_mean_size": 2.0, "mean_absolute_difference_in_changes_between_members_as_percent_of_their_mean_size": null}}}]}